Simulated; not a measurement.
{"formula": "NaAg2CeBr6", "space_group": "R3", "property": "refractive index and optical absorption", "method": {"name": "r²SCAN+U by independent particles, moved to HSE06's gap, without excitons, local fields, phonons or spin–orbit coupling", "program": "dft", "known_error": "We have no test on magnets, and in our tests on 54 other crystals with direct gaps over 1.2 eV, it missed the refractive index measured below the gap by 3% on average."}, "notes": ["In a magnet one shift for all transitions is crude, and those within an ion's own shell, which colour many such crystals, are missing. r²SCAN+U misplaces the f levels of Ce, so the transitions from or to them are unreliable.", "Spin–orbit coupling, which is left out, splits a partly filled f shell, and may change the gap and this spectrum markedly.", "The onsets share the error of HSE06's gap. We have no test on such magnets, and in our tests on 44 magnetic insulators of 3d metals HSE06 missed the measured gap by 0.7 eV on average.", "Coordinates of k are in the reciprocal axes of the conventional cell.", "The remaining notes are on the crystal's structure and ground state.", "In our tests on UO₂, CeO₂ and CeF₃, the gap in r²SCAN+U was about 1 to 3 eV too narrow (against the measured gaps in Chen and Kaltsoyannis, J. Phys. Chem. C 126, 11426, 2022; Lukens et al., Chemical Science, 2023; and Itoh et al., Journal of Luminescence, 2009).", "r²SCAN+U can choose the wrong magnetic order, or give one to a crystal that really has none."], "caution": "The crystal's structure or ground state is in some doubt; see the notes after the results.", "values": {"refractive_index_at_long_wavelengths": 1.88, "electronic_permittivity": 3.52, "refractive_index_at_589_nm": 1.92, "birefringence_at_long_wavelengths": 0.004, "birefringence_at_589_nm": 0.005, "abbe_number": 28, "onset_of_direct_absorption_at_1_per_μm_eV": 3.66, "onset_above_band_gap_eV": 0.12, "onset_of_direct_absorption_at_10_per_μm_eV": 5.12, "direct_absorption_at_589_nm_per_μm": 0, "efficiency_of_an_ideal_solar_cell_0.5_μm_thick_by_direct_absorption_percent": 0.5}, "structure": {"cell": {"a": 7.235, "c": 20.157}, "sites": [["Na", "3a", 0, 0, 0], ["Ag", "3a", 0, 0, 0.1876], ["Ag", "3a", 0, 0, 0.6894], ["Ce", "3a", 0, 0, 0.5041], ["Br", "9b", 0.0181, 0.6732, 0.7621], ["Br", "9b", -0.0142, 0.3077, 0.596]], "relaxed_in": "r²SCAN+U (U = 1 eV on Ce)", "starting_structure": "a calculated one from the Alexandria database"}, "ground_state": {"method": "r²SCAN+U", "program": "dft", "energy_above_hull_meV_per_atom": 22, "magnetic_order": "ferromagnetic", "kind_of_order_is_decided_in_this_method": false}, "notes_on_the_results": {"notes": ["Every transition is moved up by 1.40 eV, which makes the least direct gap 3.54 eV, as in HSE06. That is also its band gap.", "The transition across r²SCAN+U's least direct gap, at a point near k = (0, 0.03, 0.67), is forbidden or nearly so: its Kane energy 2|p|²/m is under 0.01 eV. The first transition at that point whose mean Kane energy is 1 eV or more lies 1.97 eV higher.", "The polarisations' onsets lie close together: their spread, from where one reaches 1 per μm to where all do, is 0.01 eV.", "Up to 11 eV, the mean ε₂, smoothed by 0.1 eV, has peaks of 3.8 at 7.0 eV and 5.2 at 8.7 eV.", "The remaining notes are on the crystal's structure and ground state.", "The crystal's relaxation moved far from the starting structure.", "The magnetic order is undecided, since the lowest states are too close to rank with confidence. The spins lie 7.2 Å or more apart and hardly couple, so they would be paramagnetic at all but the lowest temperatures."]}, "run_times": {"this_property": ["HSE06 single point with band energies (10 atoms, 25 k-points, bands at 4 k-points, spin-polarised): 5.5 min on 16 vCPUs (Intel Xeon).", "r²SCAN+U single point with independent-particle optics (10 atoms, 128 k-points, 66 empty bands, k·p interpolation between the k-points, spin-polarised): 23 min on 4 vCPUs (Intel Xeon).", "r²SCAN+U single point with independent-particle optics (10 atoms, 128 k-points, 1 k-point for the optics, 32 empty bands, spin-polarised): 79 s on 16 vCPUs (Intel Xeon).", "Together these used 3.4 vCPU-hours."]}}